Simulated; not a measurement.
{"formula": "Ag2GeS3", "space_group": "Cc", "property": "spontaneous polarisation and its reversal", "method": {"name": "r²SCAN, by the Berry phase along a path from a relaxed non-polar structure, at 0 K", "program": "The DFT code, with our own scripts for that structure, the path, the branch and the barrier", "known_error": "The error of these figures isn't known, since our tests against measurement counted no such run."}, "notes": ["Of six far references that were found, DFT was given only the two that a learned potential, PET-OMat, chose after relaxing each itself. No value here is the potential's.", "References were sought only in the crystal's primitive cell. An antipolar order that needs a larger cell wasn't tried, and could lie far lower, even below the crystal.", "The search can miss a real ferroelectric, as in our tests it did NaNO₂, which reverses by turning its groups.", "The remaining notes are on the crystal's structure and ground state.", "r²SCAN puts Cu's and Ag's filled d levels too high, so such a compound's gap is typically 0.6 to 1.1 eV too narrow, and can close."], "caution": "Some of these results are doubtful; see the notes after them.", "structure": {"cell": {"a": 6.739, "b": 12.371, "c": 6.639, "beta": 105.44}, "sites": [["Ag", "4a", 0, 0.0971, 0], ["Ag", "4a", 0.0213, 0.2593, 0.5112], ["Ge", "4a", 0.4751, 0.0804, 0.4801], ["S", "4a", 0.1058, 0.4334, 0.3427], ["S", "4a", 0.1252, 0.2753, 0.9027], ["S", "4a", 0.1406, 0.0812, 0.3997]], "relaxed_in": "r²SCAN", "starting_structure": "a calculated one from the Open Quantum Materials Database"}, "values": {"spontaneous_polarisation_μC_per_cm2": null, "switching_barrier_upper_bound_meV_per_atom": null, "polar_well_depth_upper_bound_meV_per_atom": null, "ideal_switching_field_upper_bound_MV_per_cm": null}, "ground_state": {"method": "r²SCAN", "program": "dft", "energy_above_hull_meV_per_atom": 7, "magnetic_order": "none"}, "notes_on_the_results": {"notes": ["This run failed a check, so its figures are only in these notes, as calculated, and aren't given as values. The route that was found is so long and so high that it says little of the crystal's own polarisation.", "The polarisation came out as 65.1 μC/cm², along [1 0 0.94]. The polarisation is the change from the reference, a non-polar structure halfway to the reversed crystal, on the one branch that the Berry phase follows over 11 points of a path from there to the crystal, which are interpolated and not relaxed. It is the charge that this route carries, and one that moves other atoms, or turns whole molecules, can give another size or the opposite sign.", "Relaxed with its symmetry held, the reference has space group P-1, and came out 33.2 meV per atom above the crystal.", "With its own axes and origin, it has a = 6.86 Å, b = 6.923 Å, c = 7.491 Å, alpha = 65.08°, beta = 88.65° and gamma = 62.7°, with Ag at 2i (0.0637, 0.4938, 0.1998), Ag at 2i (0.222, 0.7137, 0.844), Ge at 2i (0.3792, 0.8899, 0.1604), S at 2i (0.1708, 0.0577, 0.3345), S at 2i (0.2766, 0.1296, 0.8167) and S at 2i (0.4116, 0.5337, 0.2365).", "From the reference to the crystal, the crystal's sites move along the polarisation by Ag1 +0.99, Ag2 +1.13, Ge +0.81, S1 +0.01, S2 −0.33 and S3 +0.33 Å, measured from the mean of the S atoms. The largest shift in any direction is 2.06 Å, of Ag.", "Barrier to reversal: at most 425 meV per atom, at 40% of the way from the crystal to the reference. The points between the two are interpolated and not relaxed, so the hump may be far smaller or absent on a better path, and another route could be easier. Without the hump, the barrier would be the reference's own height.", "Ideal switching field: at most 151 MV/cm, from the path's steepest slope of the energy against the polarisation, with the whole crystal turning over at once. Real crystals switch at far lower fields, by moving the walls between domains, if they don't break down first.", "The path has a gap at every point that was calculated, and the reference's is 1.55 eV.", "Another reference, in space group C2/c, lies 240 meV per atom above the crystal. It gives no polarisation, since it has no gap, or one under 0.15 eV, in r²SCAN (whose gaps are usually too narrow).", "The search found only far references, which take a large shear, or a shift of over 1.2 Å for some atom or 0.56 Å as a root mean square. A real crystal may well not switch by so long a route.", "A path with a barrier of over 300 meV per atom doesn't show that a field could reverse the crystal.", "The remaining notes are on the crystal's structure and ground state.", "Started from a learned potential's guess instead, DFT relaxes the crystal into another form, with space group Cc and 21.77 Å³ per atom, which is 7 meV per atom lower.", "The crystal lies 7 meV per atom above another structure of this formula, one from our own calculations in space group Cc too but with its atoms arranged differently."]}, "run_times": {"this_property": ["The learned potential PET-OMat, screening of polarisation-switching paths (12 atoms, 6 paths): 51 s on 4 vCPUs (AMD EPYC).", "r²SCAN relaxation, 5 runs (12 atoms): from 11 s (80 k-points, 2 steps) to 31 s (80 k-points, 16 steps) on 16 vCPUs (AMD EPYC), summing to 1.9 min.", "r²SCAN single point (12 atoms, 360 k-points): 34 s on 16 vCPUs (Intel Xeon).", "r²SCAN single point with band energies (12 atoms, 48 k-points, bands at 124 k-points): 16 s on 16 vCPUs (AMD EPYC).", "r²SCAN single point with band energies (12 atoms, 48 k-points, bands at 30 k-points): 18 s on 4 vCPUs (AMD EPYC).", "r²SCAN single point with Berry-phase polarisation, 11 runs (12 atoms, 6×6×6 k-mesh): 14 to 31 s each on 16 vCPUs, summing to 4.1 min.", "Together these used 1.9 vCPU-hours."]}}